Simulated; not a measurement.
{"formula": "Ba4Te3Br2", "space_group": "C2/m", "property": "Bader charges", "method": {"name": "r²SCAN+rVV10, with Bader's analysis of the density", "program": "our DFT code", "known_error": "In our tests on over 100 crystals, our DFT code's and VASP's mean charges of an element differed by 0.01 e in the median, and by about 0.3 e at most, in perchlorates, where our DFT code's match a calculation with all the electrons."}, "notes": ["A Bader charge is not an oxidation state: in a salt it's usually smaller, and in an alloy it also counts how the atoms share the space.", "Our own script averages the atoms' charges, and gives any maximum of the density on a bond between two like atoms of a non-metal or metalloid to those atoms.", "The values leave out spin–orbit coupling.", "The remaining notes are on the crystal's structure and ground state.", "The gap in r²SCAN+rVV10 is typically 20 to 30% too narrow, by our tests.", "With spin–orbit coupling a gap in r²SCAN+rVV10 is usually too narrow, so it needn't be nearer the real one than the gap without."], "values": {"mean_charges_e": {"Ba": 1.46, "Te": -1.4, "Br": -0.81}, "mean_basin_volumes_Å3": {"Ba": 29.9, "Te": 59.1, "Br": 44.3}}, "structure": {"cell": {"a": 16.484, "b": 4.931, "c": 12.484, "beta": 125.37}, "sites": [["Ba", "4i", 0.231, 0, 0.3042], ["Ba", "4i", 0.4067, 0, 0.1045], ["Te", "2a", 0, 0, 0], ["Te", "4i", 0.1822, 0, 0.7934], ["Br", "4i", 0.3655, 0, 0.6254]], "relaxed_in": "r²SCAN+rVV10", "starting_structure": "a calculated one from the Alexandria database"}, "ground_state": {"method": "r²SCAN+rVV10", "program": "our DFT code", "energy_above_hull_meV_per_atom": 90, "magnetic_order": "none"}, "notes_on_the_results": {"notes": ["The basins leave out 7% of the cell, where the density is under 0.001 electrons per bohr³."]}, "run_times": {"this_property": ["Our DFT code, r²SCAN+rVV10 single point with Bader charges (9 atoms, 108 k-points): 21 s on 16 vCPUs (Intel Xeon)."]}}